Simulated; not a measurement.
{"material": "amorphous Fe₆₇Si₂₀Hf₁₃", "nominal_atomic_percent": {"Fe": 67.0, "Hf": 13.0, "Si": 20.0}, "how_its_cells_were_made": "The learned potential PET-OMat-S 1.0 cooled 4 melts of about 100 atoms (starting temperature 1900 to 2100 K) at 21 to 23 K/ps, with its pressure corrected to DFT's, to 45% of their starting temperature, and then to 300 K in a few ps. VASP, in r²SCAN at one k-point, with collinear spin from a ferromagnetic start, then relaxed each glass's atoms and volume at 0 K. So fast a quench leaves more disorder than a real glass has, and the composition may really crystallise or unmix.", "cell": "Number 3 of 4. One cell's values scatter about the glass's.", "atoms_in_the_cell": {"Fe": 67, "Hf": 13, "Si": 20}, "structure": {"method": "A learned potential's quench, relaxed in r²SCAN by VASP.", "cubic_cell_side_angstrom": 10.936, "positions_angstrom": {"Fe": [[10.6, 1.71, 1.32], [10.26, 4.06, 1.77], [1.52, 1.0, 10.8], [6.08, 0.96, 6.26], [2.0, 3.05, 1.55], [5.24, 2.78, 4.5], [3.04, 10.36, 9.82], [7.57, 2.52, 4.97], [1.41, 9.58, 3.38], [2.31, 3.73, 7.18], [9.41, 8.88, 2.91], [7.18, 1.44, 9.06], [2.24, 9.42, 5.68], [6.2, 2.82, 2.11], [0.49, 3.7, 5.66], [0.58, 7.56, 4.36], [5.27, 7.41, 1.05], [2.93, 6.22, 7.88], [2.73, 2.87, 4.36], [1.05, 10.51, 8.11], [8.59, 2.08, 2.83], [4.78, 8.41, 9.14], [8.91, 3.12, 8.93], [1.96, 0.87, 2.58], [5.25, 9.67, 5.34], [6.26, 0.59, 3.75], [6.35, 0.37, 1.39], [5.71, 5.22, 1.63], [3.09, 8.05, 10.92], [9.37, 5.0, 10.57], [9.89, 10.53, 6.96], [8.56, 6.79, 1.11], [10.38, 0.37, 3.37], [9.38, 4.11, 4.11], [3.1, 7.44, 4.86], [3.16, 5.69, 1.12], [5.38, 10.93, 9.44], [6.18, 7.37, 5.31], [5.95, 6.24, 7.78], [8.31, 10.85, 5.01], [4.36, 2.14, 9.0], [3.88, 0.85, 0.61], [9.24, 9.18, 8.77], [4.16, 3.54, 0.38], [2.53, 8.53, 8.31], [7.07, 6.92, 3.05], [3.81, 0.6, 4.77], [2.42, 3.98, 9.7], [8.0, 4.57, 1.81], [7.71, 5.63, 5.78], [4.05, 2.36, 6.58], [8.74, 8.07, 5.22], [10.17, 5.9, 5.63], [0.73, 9.18, 10.09], [4.33, 6.12, 10.0], [8.41, 2.51, 0.34], [7.13, 9.05, 1.52], [10.76, 2.19, 7.64], [0.03, 10.28, 1.32], [8.57, 7.31, 7.41], [9.27, 8.97, 0.29], [9.51, 6.39, 3.32], [9.82, 1.79, 5.28], [0.37, 2.6, 3.49], [2.67, 7.71, 2.49], [0.12, 3.01, 10.27], [1.55, 6.67, 9.79]], "Hf": [[0.38, 7.45, 1.35], [0.14, 4.96, 8.25], [6.97, 9.51, 7.42], [9.91, 0.57, 9.78], [6.53, 3.4, 7.25], [3.9, 10.7, 7.37], [1.34, 5.18, 3.36], [0.21, 8.0, 7.21], [4.39, 9.63, 2.88], [1.37, 1.02, 5.72], [7.17, 7.46, 9.93], [6.56, 4.39, 10.24], [4.36, 5.11, 5.61]], "Si": [[8.17, 5.29, 8.36], [4.22, 1.61, 2.7], [3.97, 4.14, 2.82], [1.61, 5.83, 6.0], [7.5, 10.22, 10.2], [6.77, 4.56, 3.89], [2.25, 9.88, 1.12], [4.37, 4.4, 8.31], [2.04, 1.72, 8.51], [0.99, 4.95, 0.39], [9.19, 3.78, 6.54], [4.45, 7.97, 6.83], [8.41, 1.34, 7.13], [5.07, 9.56, 0.26], [10.6, 9.65, 4.99], [7.04, 9.19, 3.88], [8.7, 0.04, 1.57], [4.61, 6.63, 3.23], [10.06, 7.21, 9.72], [5.85, 1.97, 10.81]]}}, "density": {"method": "The volume that VASP's r²SCAN gave after the learned potential's quench.", "known_error": "Against 31 measured amorphous metals it was 3% high on average, and its root-mean-square error in a change was 9%.", "g_per_cm3": 8.41}}